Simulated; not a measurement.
{"material": "amorphous SiO₂/largely crystalline HfO₂ with an oxide layer of 50% Hg and 50% Zr", "family": "dipole layers between amorphous silica and largely crystalline hafnia", "design": {"dopant": "Zr", "codopant": "Hg", "share": 50}, "added_cations_1e14_per_cm2": {"Hg": 3.63, "Zr": 3.63}, "method": "Learned potentials made this structure. NEP89 quenched the two films, and PET-MAD relaxed them, and then, with every mass set to 25 u, melted the middle of the stack at 5000 K, held it at 3200 K for 4.5 ps, cooled it to 1400 K in 9 ps and then to 100 K, and relaxed it. r²SCAN at 500 eV (PAW, Γ point, dipole correction) then relaxed it for up to 12 steps, towards 0.12 eV/Å. Atoms tagged 0 stayed where the potentials put them, and those tagged 2 moved as one body. The undoped stacks' and crystalline oxides' values were calculated beforehand in the DFT code, with the same PAW files. A threshold shift is the vacuum step of a blank, which is the same stack with a layer of HfO₂, less this stack's.", "check_against_measurements": "This method missed its check: for six elements, differences between mean shifts were 0.32 V off, where 0.25 was allowed and predicting no change gives 0.44. That supports a large change's direction, and not its size. The other quantities are unchecked. No measured shift was compared for Hg. No measured shift was compared for Zr.", "limits": "There is no silicon channel, gate metal or fixed charge, and the layer was put at the interface by hand. The potentials have no explicit long-range electrostatics. PET-MAD's energies favour large dipoles more than r²SCAN's do, so it probably exaggerates differences between layers. The slab's free faces can set its gap. The melt's height is fixed by an assumed volume for each oxide, which the added thickness mostly repeats.", "note": "This is one small glass. Its step scatters from glass to glass by 0.6 to 1.2 V, depending on the layer, so only the mean of many is a prediction. A state's shares are as the DFT code divides it among the atoms, and another division would give other shares.", "zero_of_the_shifts": "The blank only adds HfO₂ to HfO₂, which should shift nothing, yet its vacuum step lies 0.26 ± 0.05 V from that of the stack with no layer, for an unknown cause. So the zero of these shifts is unsure by about that much, and those from the blank were mostly more negative than the measured ones.", "r2SCAN": {"vacuum_step_hafnia_less_silica_eV": -1.274, "slab_gap_eV": 2.272, "highest_filled_state_shares": {"Si": 0.01, "O": 0.81, "Hf": 0.0, "Zr": 0.0, "Hg": 0.18}, "lowest_empty_state_shares": {"Si": 0.01, "O": 0.4, "Hf": 0.05, "Zr": 0.0, "Hg": 0.53}, "threshold_shift_V": -0.119, "largest_force_left_eV_per_angstrom": 0.091, "dopants": {"Hg": {"effective_coordination_number": 2.41, "oxygen_bond_angstrom": 2.053, "share_of_its_oxygens_on_Si": 0.44, "share_of_its_oxygens_on_Hf": 0.56}, "Zr": {"effective_coordination_number": 5.03, "oxygen_bond_angstrom": 2.053, "share_of_its_oxygens_on_Si": 0.58, "share_of_its_oxygens_on_Hf": 0.53}}, "Si_O_Si_bridges": 39, "oxygens_on_one_Si": 18, "O_O_bonds": 0}, "structure_from_the_learned_potentials": {"cell_angstrom": [10.5, 10.5, 29.0], "elements": "Si O O O O O O O O O Si Si O Si O O O O O Si O O Si Si Si O O Si O O O O O Si Si Si Si O O O Si O Si O O Si O Si O O O O O O O Si Si O O Si O Si Si O O Si O O O O O Si Hf Hf O Hf Hf O O O Hf O Hf O O O O O O O O O O O Hf Hf O O O O O O O O O O O Hf O O O Hf O Hf Hf O Hf O O Hf O Hf Hf O O Hf O O Hf O O Hf Hf O Hf O O O Hf O Hf O O Hf O Zr O Hg O O O Hg O O O Hg O Zr Hg Zr O Zr O O", "tags": "01001000000011111010000110011010001111010101011010101011001001100001111011121212221222222221112211222112122112121211121212221112211121211112122111111111111111111111", "positions_angstrom": [[1.001, 0.464, 6.224], [0.688, 9.55, 10.156], [0.733, 9.462, 5.597], [10.414, 1.648, 5.882], [5.61, 8.348, 15.059], [9.079, 9.995, 8.561], [3.467, 5.588, 7.436], [7.79, 6.24, 5.236], [2.524, 7.428, 5.611], [0.857, 7.606, 7.549], [3.625, 1.691, 6.688], [9.263, 5.832, 5.818], [6.547, 3.075, 12.988], [5.237, 9.904, 14.9], [4.421, 4.029, 11.755], [4.368, 3.21, 14.437], [6.06, 8.156, 12.125], [1.061, 4.887, 7.785], [9.223, 1.801, 12.413], [0.24, 6.236, 8.178], [2.949, 3.075, 7.174], [9.174, 3.035, 7.915], [0.988, 7.881, 5.946], [6.931, 7.572, 10.859], [9.064, 5.443, 10.456], [4.939, 6.402, 5.288], [7.831, 2.153, 5.858], [9.34, 2.42, 10.956], [10.323, 6.239, 9.762], [4.55, 7.909, 7.368], [4.804, 2.125, 9.908], [6.599, 3.22, 7.915], [0.977, 0.293, 7.83], [2.572, 4.368, 8.048], [5.177, 3.897, 13.182], [0.006, 0.099, 9.135], [9.31, 7.658, 16.498], [7.654, 8.927, 10.352], [10.41, 6.859, 5.226], [6.799, 0.258, 12.201], [3.802, 6.824, 6.403], [7.911, 2.404, 10.162], [9.294, 2.764, 6.292], [5.447, 5.36, 13.891], [5.089, 1.95, 6.02], [5.543, 9.787, 12.002], [2.953, 4.065, 9.587], [7.906, 3.385, 8.893], [7.972, 4.895, 9.403], [3.947, 0.714, 7.921], [10.201, 3.602, 16.763], [9.305, 6.053, 7.443], [10.325, 1.529, 9.985], [6.349, 5.993, 7.398], [9.707, 4.058, 11.103], [3.701, 3.06, 10.649], [7.565, 9.588, 8.892], [6.233, 4.165, 5.461], [10.459, 8.699, 16.894], [6.339, 5.727, 5.791], [6.504, 0.295, 8.666], [4.986, 0.649, 9.24], [9.283, 2.267, 16.527], [2.498, 0.951, 5.776], [7.126, 8.416, 7.873], [6.422, 2.822, 6.328], [9.533, 4.225, 5.566], [8.103, 6.508, 11.276], [5.869, 7.094, 9.714], [2.633, 2.124, 11.426], [4.809, 10.084, 10.525], [5.906, 7.376, 8.103], [1.672, 8.012, 19.616], [6.942, 0.382, 18.522], [10.074, 6.175, 16.319], [8.778, 7.095, 23.345], [5.226, 2.894, 19.624], [1.774, 8.349, 21.761], [3.677, 4.299, 20.116], [1.778, 0.374, 21.956], [3.527, 9.761, 22.245], [5.277, 8.349, 21.763], [8.714, 3.003, 19.61], [0.03, 5.945, 23.769], [3.527, 3.138, 23.716], [8.777, 5.622, 21.959], [0.027, 8.385, 23.718], [5.275, 3.098, 21.76], [7.023, 3.137, 23.715], [7.026, 8.387, 23.72], [3.528, 0.698, 23.769], [8.406, 7.976, 15.227], [3.437, 7.023, 19.972], [8.711, 4.687, 18.439], [3.527, 4.51, 22.244], [0.027, 9.76, 22.247], [10.324, 1.69, 19.39], [0.066, 4.146, 20.082], [0.028, 3.136, 23.714], [7.026, 0.698, 23.774], [1.778, 3.1, 21.76], [6.986, 9.551, 20.158], [8.72, 9.942, 18.357], [3.528, 5.947, 23.772], [7.032, 1.755, 19.978], [8.776, 8.349, 21.763], [5.279, 0.374, 21.955], [0.261, 10.463, 18.048], [3.634, 9.571, 20.127], [5.276, 5.624, 21.956], [8.593, 2.697, 15.086], [7.027, 9.76, 22.249], [10.342, 6.914, 19.568], [1.779, 7.094, 23.343], [3.641, 0.237, 18.406], [3.514, 1.726, 19.893], [5.244, 8.16, 19.678], [8.776, 0.373, 21.96], [3.488, 5.614, 16.298], [5.278, 1.845, 23.343], [6.861, 4.285, 20.056], [8.777, 1.845, 23.344], [5.276, 7.095, 23.345], [7.025, 5.948, 23.769], [7.062, 7.048, 19.927], [0.192, 5.264, 18.228], [5.399, 9.519, 18.184], [0.028, 0.697, 23.77], [1.778, 1.846, 23.343], [1.901, 4.114, 18.235], [1.783, 6.622, 18.068], [1.676, 2.656, 19.572], [7.026, 4.511, 22.244], [0.102, 9.447, 20.051], [0.028, 4.51, 22.244], [10.127, 0.928, 16.409], [4.598, 10.001, 13.325], [5.161, 6.747, 18.218], [8.754, 8.29, 19.612], [1.78, 5.624, 21.953], [3.483, 5.57, 18.5], [3.523, 8.388, 23.715], [8.776, 3.099, 21.761], [4.962, 4.516, 15.879], [5.258, 1.532, 18.068], [6.943, 5.705, 18.407], [8.334, 5.6, 13.893], [2.309, 7.601, 15.727], [0.867, 0.709, 13.737], [2.062, 9.324, 18.135], [8.147, 2.093, 17.707], [0.881, 10.29, 11.985], [0.791, 4.53, 13.974], [6.49, 0.441, 14.992], [6.683, 5.609, 16.208], [1.668, 3.201, 12.829], [5.188, 4.181, 17.923], [7.537, 1.519, 13.568], [2.324, 0.111, 14.913], [9.643, 4.631, 14.924], [8.303, 7.342, 17.778], [6.885, 6.831, 14.577], [4.025, 10.335, 15.975], [1.916, 1.299, 18.003]]}, "structure_after_r2SCAN": {"cell_angstrom": [10.5, 10.5, 29.0], "elements": "Si O O O O O O O O O Si Si O Si O O O O O Si O O Si Si Si O O Si O O O O O Si Si Si Si O O O Si O Si O O Si O Si O O O O O O O Si Si O O Si O Si Si O O Si O O O O O Si Hf Hf O Hf Hf O O O Hf O Hf O O O O O O O O O O O Hf Hf O O O O O O O O O O O Hf O O O Hf O Hf Hf O Hf O O Hf O Hf Hf O O Hf O O Hf O O Hf Hf O Hf O O O Hf O Hf O O Hf O Zr O Hg O O O Hg O O O Hg O Zr Hg Zr O Zr O O", "tags": "01001000000011111010000110011010001111010101011010101011001001100001111011121212221222222221112211222112122112121211121212221112211121211112122111111111111111111111", "positions_angstrom": [[1.001, 0.464, 6.224], [0.685, 9.566, 10.168], [0.733, 9.462, 5.597], [10.414, 1.648, 5.882], [5.623, 8.397, 15.054], [9.079, 9.995, 8.561], [3.467, 5.588, 7.436], [7.79, 6.24, 5.236], [2.524, 7.428, 5.611], [0.857, 7.606, 7.549], [3.625, 1.691, 6.688], [9.263, 5.832, 5.818], [6.482, 3.118, 13.011], [5.213, 9.933, 14.872], [4.416, 4.058, 11.699], [4.271, 3.441, 14.417], [6.095, 8.153, 12.151], [1.061, 4.887, 7.785], [9.177, 1.792, 12.398], [0.24, 6.236, 8.178], [2.949, 3.075, 7.174], [9.174, 3.035, 7.915], [0.988, 7.881, 5.946], [6.94, 7.575, 10.848], [9.068, 5.442, 10.452], [4.939, 6.402, 5.288], [7.831, 2.153, 5.858], [9.323, 2.414, 10.944], [10.325, 6.235, 9.762], [4.55, 7.909, 7.368], [4.818, 2.113, 9.905], [6.599, 3.22, 7.915], [0.977, 0.293, 7.83], [2.572, 4.368, 8.048], [5.14, 3.994, 13.137], [0.004, 0.098, 9.131], [9.316, 7.696, 16.313], [7.639, 8.944, 10.361], [10.41, 6.859, 5.226], [6.769, 0.271, 12.189], [3.802, 6.824, 6.403], [7.896, 2.399, 10.157], [9.294, 2.764, 6.292], [5.415, 5.506, 13.727], [5.089, 1.95, 6.02], [5.528, 9.786, 11.983], [2.943, 4.059, 9.582], [7.906, 3.385, 8.893], [7.97, 4.895, 9.409], [3.947, 0.714, 7.921], [10.194, 3.651, 16.677], [9.305, 6.053, 7.443], [10.319, 1.53, 9.983], [6.349, 5.993, 7.398], [9.694, 4.05, 11.104], [3.71, 3.056, 10.619], [7.565, 9.588, 8.892], [6.233, 4.165, 5.461], [10.57, 8.728, 16.556], [6.339, 5.727, 5.791], [6.504, 0.295, 8.666], [4.987, 0.642, 9.228], [9.271, 2.322, 16.445], [2.498, 0.951, 5.776], [7.126, 8.416, 7.873], [6.422, 2.822, 6.328], [9.533, 4.225, 5.566], [8.111, 6.522, 11.268], [5.865, 7.104, 9.721], [2.651, 2.123, 11.408], [4.804, 10.059, 10.51], [5.906, 7.376, 8.103], [1.657, 8.114, 19.59], [6.939, 0.444, 18.413], [10.091, 6.22, 16.186], [8.744, 7.181, 23.247], [5.204, 2.977, 19.512], [1.741, 8.436, 21.662], [3.632, 4.353, 20.026], [1.744, 0.461, 21.857], [3.493, 9.848, 22.146], [5.243, 8.436, 21.664], [8.663, 3.075, 19.518], [-0.004, 6.032, 23.67], [3.493, 3.225, 23.617], [8.744, 5.709, 21.86], [-0.007, 8.471, 23.619], [5.242, 3.185, 21.661], [6.989, 3.224, 23.616], [6.993, 8.474, 23.622], [3.495, 0.784, 23.671], [8.429, 8.05, 15.042], [3.425, 7.097, 19.928], [8.667, 4.752, 18.317], [3.494, 4.596, 22.146], [-0.007, 9.846, 22.148], [10.299, 1.772, 19.273], [0.029, 4.219, 19.971], [-0.006, 3.223, 23.615], [6.992, 0.784, 23.675], [1.744, 3.186, 21.661], [6.977, 9.634, 20.041], [8.725, 9.958, 18.18], [3.494, 6.034, 23.673], [7.014, 1.828, 19.871], [8.742, 8.436, 21.664], [5.245, 0.46, 21.856], [0.255, 10.568, 17.975], [3.568, 9.631, 20.008], [5.242, 5.71, 21.857], [8.578, 2.745, 15.011], [6.993, 9.846, 22.15], [10.293, 7.017, 19.493], [1.745, 7.181, 23.244], [3.633, 0.317, 18.316], [3.497, 1.802, 19.787], [5.229, 8.238, 19.591], [8.742, 0.46, 21.861], [3.342, 6.06, 16.15], [5.244, 1.931, 23.244], [6.796, 4.372, 19.889], [8.743, 1.932, 23.246], [5.243, 7.181, 23.246], [6.992, 6.035, 23.67], [7.062, 7.128, 19.764], [0.143, 5.307, 18.17], [5.379, 9.587, 18.088], [-0.006, 0.784, 23.671], [1.744, 1.933, 23.244], [1.878, 4.184, 18.135], [1.722, 6.662, 18.118], [1.667, 2.741, 19.492], [6.992, 4.597, 22.146], [0.09, 9.548, 19.932], [-0.006, 4.597, 22.145], [10.119, 0.985, 16.325], [4.571, 9.99, 13.3], [5.12, 6.813, 18.152], [8.728, 8.361, 19.516], [1.746, 5.711, 21.854], [3.447, 5.657, 18.492], [3.489, 8.475, 23.616], [8.742, 3.185, 21.662], [4.793, 4.865, 15.758], [5.255, 1.6, 17.987], [6.926, 5.807, 18.238], [8.305, 5.622, 13.83], [1.961, 7.709, 16.063], [0.875, 0.919, 13.675], [2.029, 9.359, 18.004], [8.135, 2.148, 17.616], [0.896, 10.39, 11.969], [0.756, 4.622, 13.834], [6.451, 0.485, 14.977], [6.592, 5.781, 16.062], [1.648, 3.296, 12.702], [5.026, 4.29, 17.728], [7.489, 1.554, 13.542], [2.366, 0.439, 14.826], [9.636, 4.655, 14.818], [8.354, 7.419, 17.62], [6.875, 6.947, 14.358], [3.973, 10.384, 15.906], [1.897, 1.363, 17.923]]}, "run_times": ["melt and quench of 2 cells with the learned potential PET-MAD, 64 runs (164 atoms): 2,432 to 6,068 s each on 4 vCPUs (AMD EPYC, Intel Xeon).", "r²SCAN relaxation, 117 runs (164 atoms): 139 to 2,108 s each on 16 vCPUs (AMD EPYC, Intel Xeon).", "HSE06 single point, 2 runs (164 atoms): 415 to 482 s each on 16 vCPUs (AMD EPYC)."]}